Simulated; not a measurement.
{"formula": "C12H13Br2N3Pd", "space_group": "P-1", "property": "electric field gradients and quadrupole couplings", "method": {"name": "r²SCAN+rVV10", "program": "dft", "known_error": "In our tests on 74 crystals, 83 quadrupole couplings of various elements lay typically 10% from the measured ones, and within 25% four times in five, though small ones can be far off."}, "notes": ["The gradients are for atoms at rest. Vzz is the tensor's principal value of largest size. A coupling is the size of eQVzz/h, for the isotope's tabulated quadrupole moment Q (Stone, IAEA, INDC(NDS)-0833, 2021). A site's number counts its element's sites in the structure's order.", "Our tests had no ²H, and no ¹⁴N in a molecule. Where water or a CH₃, NH₃ or NH₄ group turns, a measured coupling is an average, and can be far smaller.", "The remaining notes are on the crystal's structure and ground state.", "In a crystal of molecules, the gap in r²SCAN+rVV10 was typically 35 to 45% narrower than by G₀W₀ in our tests."], "caution": "Some of these results are doubtful; see the notes after them.", "structure": {"cell": {"a": 7.676, "b": 9.176, "c": 9.872, "alpha": 81.61, "beta": 78.13, "gamma": 86.04}, "sites": [["N", "2i", 0.0815, 0.2932, 0.2052], ["N", "2i", 0.2551, 0.2517, 0.0141], ["N", "2i", 0.3842, 0.4316, 0.8471], ["H", "2i", 0.0128, 0.0685, 0.2835], ["H", "2i", 0.0543, 0.6406, 0.4558], ["H", "2i", 0.0392, 0.5223, 0.7116], ["H", "2i", 0.1631, 0.6832, 0.6665], ["H", "2i", 0.2353, 0.0135, 0.038], ["H", "2i", 0.2268, 0.2404, 0.573], ["H", "2i", 0.2191, 0.8876, 0.4222], ["H", "2i", 0.2887, 0.2232, 0.3836], ["H", "2i", 0.3548, 0.5781, 0.4676], ["H", "2i", 0.3798, 0.8499, 0.5284], ["H", "2i", 0.4238, 0.0652, 0.838], ["H", "2i", 0.4129, 0.9917, 0.383], ["H", "2i", 0.5001, 0.4062, 0.3042], ["Pd", "2i", 0.2515, 0.5608, 0.9925], ["C", "2i", 0.0295, 0.6414, 0.6796], ["C", "2i", 0.0372, 0.3251, 0.4538], ["C", "2i", 0.0893, 0.1421, 0.2014], ["C", "2i", 0.1824, 0.363, 0.0893], ["C", "2i", 0.1926, 0.2593, 0.4705], ["C", "2i", 0.1985, 0.1152, 0.0813], ["C", "2i", 0.3643, 0.2862, 0.8846], ["C", "2i", 0.3625, 0.8821, 0.4206], ["C", "2i", 0.4437, 0.1812, 0.8019], ["C", "2i", 0.434, 0.6216, 0.3678], ["C", "2i", 0.4526, 0.773, 0.3282], ["C", "2i", 0.4852, 0.4761, 0.7217], ["Br", "2i", 0.0881, 0.7112, 0.1651], ["Br", "2i", 0.3616, 0.7938, 0.8438]], "relaxed_in": "r²SCAN+rVV10", "starting_structure": "a measured one from the Crystallography Open Database"}, "values": {"sites": {"N1": {"Vzz_1e21_V_per_m2": -4.97, "asymmetry": 0.11, "isotope": "14N", "quadrupole_coupling_size_MHz": 2.46, "highest_NQR_line_MHz": 1.91}, "N2": {"Vzz_1e21_V_per_m2": -5.46, "asymmetry": 0.13, "isotope": "14N", "quadrupole_coupling_size_MHz": 2.7, "highest_NQR_line_MHz": 2.11}, "N3": {"Vzz_1e21_V_per_m2": -3.26, "asymmetry": 0.65, "isotope": "14N", "quadrupole_coupling_size_MHz": 1.61, "highest_NQR_line_MHz": 1.47}, "H1": {"Vzz_1e21_V_per_m2": 2.99, "asymmetry": 0.1, "isotope": "2H", "quadrupole_coupling_size_MHz": 0.207, "highest_NQR_line_MHz": 0.16}, "H2": {"Vzz_1e21_V_per_m2": 2.75, "asymmetry": 0.05, "isotope": "2H", "quadrupole_coupling_size_MHz": 0.19, "highest_NQR_line_MHz": 0.145}, "H3": {"Vzz_1e21_V_per_m2": 2.52, "asymmetry": 0.09, "isotope": "2H", "quadrupole_coupling_size_MHz": 0.174, "highest_NQR_line_MHz": 0.134}, "H4": {"Vzz_1e21_V_per_m2": 2.61, "asymmetry": 0.08, "isotope": "2H", "quadrupole_coupling_size_MHz": 0.181, "highest_NQR_line_MHz": 0.139}, "H5": {"Vzz_1e21_V_per_m2": 2.83, "asymmetry": 0.1, "isotope": "2H", "quadrupole_coupling_size_MHz": 0.195, "highest_NQR_line_MHz": 0.152}, "H6": {"Vzz_1e21_V_per_m2": 2.9, "asymmetry": 0.05, "isotope": "2H", "quadrupole_coupling_size_MHz": 0.201, "highest_NQR_line_MHz": 0.153}, "H7": {"Vzz_1e21_V_per_m2": 2.75, "asymmetry": 0.02, "isotope": "2H", "quadrupole_coupling_size_MHz": 0.19, "highest_NQR_line_MHz": 0.144}, "H8": {"Vzz_1e21_V_per_m2": 2.84, "asymmetry": 0.05, "isotope": "2H", "quadrupole_coupling_size_MHz": 0.196, "highest_NQR_line_MHz": 0.15}, "H9": {"Vzz_1e21_V_per_m2": 2.9, "asymmetry": 0.07, "isotope": "2H", "quadrupole_coupling_size_MHz": 0.201, "highest_NQR_line_MHz": 0.154}, "H10": {"Vzz_1e21_V_per_m2": 2.72, "asymmetry": 0.03, "isotope": "2H", "quadrupole_coupling_size_MHz": 0.188, "highest_NQR_line_MHz": 0.142}, "H11": {"Vzz_1e21_V_per_m2": 2.76, "asymmetry": 0.1, "isotope": "2H", "quadrupole_coupling_size_MHz": 0.191, "highest_NQR_line_MHz": 0.148}, "H12": {"Vzz_1e21_V_per_m2": 2.8, "asymmetry": 0.04, "isotope": "2H", "quadrupole_coupling_size_MHz": 0.194, "highest_NQR_line_MHz": 0.147}, "H13": {"Vzz_1e21_V_per_m2": 2.76, "asymmetry": 0.06, "isotope": "2H", "quadrupole_coupling_size_MHz": 0.191, "highest_NQR_line_MHz": 0.146}, "Pd": {"Vzz_1e21_V_per_m2": null}, "C1": {"Vzz_1e21_V_per_m2": 3.74, "asymmetry": 0.31}, "C2": {"Vzz_1e21_V_per_m2": 3.05, "asymmetry": 0.61}, "C3": {"Vzz_1e21_V_per_m2": -2.46, "asymmetry": 0.56}, "C4": {"Vzz_1e21_V_per_m2": -3.06, "asymmetry": 0.26}, "C5": {"Vzz_1e21_V_per_m2": 2.71, "asymmetry": 0.33}, "C6": {"Vzz_1e21_V_per_m2": -2.72, "asymmetry": 0.56}, "C7": {"Vzz_1e21_V_per_m2": -2.36, "asymmetry": 0.08}, "C8": {"Vzz_1e21_V_per_m2": 0.85, "asymmetry": 0.49}, "C9": {"Vzz_1e21_V_per_m2": 2.2, "asymmetry": 0.42}, "C10": {"Vzz_1e21_V_per_m2": 2.28, "asymmetry": 0.12}, "C11": {"Vzz_1e21_V_per_m2": 3.99, "asymmetry": 0.14}, "C12": {"Vzz_1e21_V_per_m2": -3.22, "asymmetry": 0.87}, "Br1": {"Vzz_1e21_V_per_m2": 41.3, "asymmetry": 0.11, "Vzz_axis": "towards a neighbouring Pd", "isotope": "79Br", "quadrupole_coupling_size_MHz": 308, "highest_NQR_line_MHz": 154}, "Br2": {"Vzz_1e21_V_per_m2": 29.2, "asymmetry": 0.17, "Vzz_axis": "towards a neighbouring Pd", "isotope": "79Br", "quadrupole_coupling_size_MHz": 218, "highest_NQR_line_MHz": 109}}}, "ground_state": {"method": "r²SCAN+rVV10", "program": "dft", "energy_above_hull_meV_per_atom": 235, "magnetic_order": "none"}, "notes_on_the_results": {"notes": ["In 10²¹ V/m², Vzz comes out as −8.11 (asymmetry 0.35) at Pd. That isn't given as a value, since it's what is left of large parts that cancel, on which our codes have disagreed.", "By Löwdin's projections, Br1's p orbital along the axis of Vzz holds 1.60 electrons, and the two across it 1.95 each on average; Br2's p orbital along the axis of Vzz holds 1.69 electrons, and the two across it 1.94 each on average. These counts move charge from anions to cations, so they compare only between sites with like neighbours, and to about 0.03 electron. In our tests such counts followed large changes of a gradient, but not always those of about 10%.", "Where the asymmetry is near 1, Vzz's sign and axis say little."]}, "run_times": {"this_property": ["r²SCAN+rVV10 single point with electric field gradients (62 atoms, 60 k-points): 40 s on 16 vCPUs (Intel Xeon).", "r²SCAN+rVV10 single point (62 atoms, 60 k-points): 75 s on 16 vCPUs (Intel Xeon).", "Together these used 31 vCPU-minutes."]}}